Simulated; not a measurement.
{"formula": "Rb6AlAs3", "space_group": "P2_1/m", "property": "electric field gradients and quadrupole couplings", "method": {"name": "r²SCAN+rVV10", "program": "dft", "known_error": "In our tests on 74 crystals, 83 quadrupole couplings of various elements lay typically 10% from the measured ones, and within 25% four times in five, though small ones can be far off."}, "notes": ["The gradients are for atoms at rest. Vzz is the tensor's principal value of largest size. A coupling is the size of eQVzz/h, for the isotope's tabulated quadrupole moment Q (Stone, IAEA, INDC(NDS)-0833, 2021). A site's number counts its element's sites in the structure's order."], "caution": "The crystal's structure or ground state is in some doubt; see the notes after the results.", "structure": {"cell": {"a": 9.967, "b": 5.947, "c": 11.619, "beta": 100.82}, "sites": [["Rb", "2e", 0.0394, 0.25, 0.0739], ["Rb", "2e", 0.0542, 0.25, 0.4555], ["Rb", "2e", 0.3667, 0.25, 0.9809], ["Rb", "2e", 0.3859, 0.25, 0.3277], ["Rb", "2e", 0.4039, 0.25, 0.633], ["Rb", "2e", 0.7538, 0.25, 0.2201], ["Al", "2e", 0.8249, 0.25, 0.7206], ["As", "2e", 0.0702, 0.25, 0.7705], ["As", "2e", 0.6844, 0.25, 0.8745], ["As", "2e", 0.713, 0.25, 0.5171]], "relaxed_in": "r²SCAN+rVV10", "starting_structure": "a guess, made by putting other elements into another crystal's structure, and relaxing or resizing it with learned potentials"}, "values": {"sites": {"Rb1": {"Vzz_1e21_V_per_m2": 2.27, "asymmetry": 0.51, "isotope": "87Rb", "quadrupole_coupling_size_MHz": 7.33, "highest_NQR_line_MHz": 3.82}, "Rb2": {"Vzz_1e21_V_per_m2": -0.72, "asymmetry": 0.69, "isotope": "87Rb", "quadrupole_coupling_size_MHz": 2.34, "highest_NQR_line_MHz": 1.26}, "Rb3": {"Vzz_1e21_V_per_m2": 2.03, "asymmetry": 0.07, "isotope": "87Rb", "quadrupole_coupling_size_MHz": 6.55, "highest_NQR_line_MHz": 3.28}, "Rb4": {"Vzz_1e21_V_per_m2": 6.33, "asymmetry": 0.71, "isotope": "87Rb", "quadrupole_coupling_size_MHz": 20.4, "highest_NQR_line_MHz": 11.0}, "Rb5": {"Vzz_1e21_V_per_m2": -3.68, "asymmetry": 0.16, "isotope": "87Rb", "quadrupole_coupling_size_MHz": 11.9, "highest_NQR_line_MHz": 5.97}, "Rb6": {"Vzz_1e21_V_per_m2": 6.83, "asymmetry": 0.14, "isotope": "87Rb", "quadrupole_coupling_size_MHz": 22.0, "highest_NQR_line_MHz": 11.1}, "Al": {"Vzz_1e21_V_per_m2": 4.77, "asymmetry": 0.18, "isotope": "27Al", "quadrupole_coupling_size_MHz": 16.9, "highest_NQR_line_MHz": 5.04}, "As1": {"Vzz_1e21_V_per_m2": -9.2, "asymmetry": 0.18, "Vzz_axis": "along c", "isotope": "75As", "quadrupole_coupling_size_MHz": 69.2, "highest_NQR_line_MHz": 34.8}, "As2": {"Vzz_1e21_V_per_m2": -6.6, "asymmetry": 0.66, "Vzz_axis": "at 80° to its shortest bond (to Al)", "isotope": "75As", "quadrupole_coupling_size_MHz": 49.6, "highest_NQR_line_MHz": 26.6}, "As3": {"Vzz_1e21_V_per_m2": -9.44, "asymmetry": 0.49, "Vzz_axis": "at 88° to its shortest bond (to Al)", "isotope": "75As", "quadrupole_coupling_size_MHz": 71.0, "highest_NQR_line_MHz": 36.9}}}, "ground_state": {"method": "r²SCAN+rVV10", "program": "dft", "energy_above_hull_meV_per_atom": 0, "magnetic_order": "none"}, "notes_on_the_results": {"notes": ["By Löwdin's projections, As1's p orbital along the axis of Vzz holds 1.67 electrons, and the two across it 1.45 each on average; As2's p orbital along the axis of Vzz holds 1.64 electrons, and the two across it 1.45 each on average; As3's p orbital along the axis of Vzz holds 1.68 electrons, and the two across it 1.46 each on average. These counts move charge from anions to cations, so they compare only between sites with like neighbours, and to about 0.03 electron. In our tests such counts followed large changes of a gradient, but not always those of about 10%.", "The remaining notes are on the crystal's structure and ground state.", "At its size, the gap in r²SCAN+rVV10 is typically 20 to 40% too narrow, by our tests, and can be under half the real one."]}, "run_times": {"this_property": ["r²SCAN+rVV10 single point with electric field gradients (20 atoms, 72 k-points): 16 s on 16 vCPUs (Intel Xeon).", "r²SCAN+rVV10 single point (20 atoms, 72 k-points): 41 s on 16 vCPUs (Intel Xeon).", "Together these used 15 vCPU-minutes."]}}